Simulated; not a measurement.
{"formula": "CaLa3Ni", "space_group": "C2/m", "property": "Bader charges", "method": {"name": "r²SCAN, with Bader's analysis of the density", "program": "our DFT code", "known_error": "In our tests on over 100 crystals, our DFT code's and VASP's mean charges of an element differed by 0.01 e in the median, and by about 0.3 e at most, in perchlorates, where our DFT code's match a calculation with all the electrons."}, "notes": ["Sites are numbered by element in the order of the structure's list, and are given only where an element's atoms differ by 0.05 e or more.", "A Bader charge is not an oxidation state: in a salt it's usually smaller, and in an alloy it also counts how the atoms share the space.", "Our own script averages the atoms' charges, and gives any maximum of the density on a bond between two like atoms of a non-metal or metalloid to those atoms."], "caution": "Some of these results are doubtful; see the notes after them.", "values": {"mean_charges_e": null}, "structure": {"cell": {"a": 16.312, "b": 3.99, "c": 12.752, "beta": 124.45}, "sites": [["Ca", "4i", 0.1063, 0, 0.4519], ["La", "4i", 0.0817, 0, 0.9431], ["La", "4i", 0.3468, 0, 0.7686], ["La", "4i", 0.3471, 0, 0.2391], ["Ni", "4i", 0.2662, 0, 0.9516]], "relaxed_in": "r²SCAN", "starting_structure": "a calculated one from the Alexandria database"}, "ground_state": {"method": "r²SCAN", "program": "our DFT code", "energy_above_hull_meV_per_atom": 48, "magnetic_order": "ferrimagnetic", "kind_of_order_is_decided_in_this_method": false}, "notes_on_the_results": {"notes": ["A run for this analysis departs from the ground state's: a moment differs by 0.41 μB. So one of the two isn't converged, or they are in different states. For that reason its figures, which follow, don't count as the crystal's values.", "Bader charges, in e, as each element's mean: Ca +0.78, La +0.14 and Ni −1.18.", "Where an element's atoms differ, their charges by site are: La1 +0.42, La2 −0.38 and La3 +0.37.", "The atoms' regions have mean volumes, in Å³, of: Ca 28.5, La 40.8 and Ni 20.2.", "The remaining notes are on the crystal's structure and ground state.", "DFT often gives a metal weak moments that the real one lacks, so this one's may not be real."]}, "run_times": {"this_property": ["Our DFT code, r²SCAN single point with Bader charges (10 atoms, 300 k-points, spin-polarised): 11 min on 16 vCPUs (AMD EPYC)."]}}